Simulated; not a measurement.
{"formula": "Ca(OH)2", "space_group": "C2/c", "property": "band gap under pressure", "method": {"name": "r²SCAN, from cells of slightly less and more volume with the shape and atoms relaxed, at 0 K", "program": "dft", "known_error": "In our tests of r²SCAN on nine mostly stiff crystals without moments, the gap's dE/d ln V was on average 1.0 eV from the measured one and its dE/dP 7 meV per GPa, though a soft crystal's error per GPa can be many times that."}, "notes": ["The remaining notes are on the crystal's structure and ground state.", "The gap in r²SCAN is typically 20 to 30% too narrow, by our tests."], "values": {"gap_slope_with_pressure_meV_per_GPa": 76.3, "gap_slope_with_log_volume_eV": -4.23, "least_direct_gap_slope_with_log_volume_eV": -4.23, "hydrostatic_bulk_modulus_GPa": 55.4}, "measured": ["Measured on Ca(HO)2 (P-3m1): bulk modulus 32.2 GPa (single crystal, Brillouin scattering).", "Measured on Ca(HO)2 (P-3m1): bulk modulus 37.8 GPa (powder, static compression).", "Measured on Ca(OH)2 (trigonal portlandite (brucite group), P-3m1): bulk modulus 39.6 GPa (single crystal, Brillouin spectroscopy)."], "structure": {"cell": {"a": 9.551, "b": 7.06, "c": 6.177, "beta": 111.8}, "sites": [["Ca", "8f", 0.183, 0.1305, 0.2169], ["O", "8f", 0.0994, 0.171, 0.527], ["O", "8f", 0.1576, 0.4097, 0.9974], ["H", "8f", 0.0418, 0.2512, 0.5905], ["H", "8f", 0.0824, 0.4954, 0.4253]], "relaxed_in": "r²SCAN", "starting_structure": "a calculated one from the Open Quantum Materials Database"}, "ground_state": {"method": "r²SCAN", "program": "dft", "energy_above_hull_meV_per_atom": 20, "band_gap_eV": 5.14, "magnetic_order": "none"}, "notes_on_the_results": {"notes": ["With 2% less and more volume (steps of 0.02 in ln V), and the shape and atoms relaxed, the pressure changes by +1.17 and −1.05 GPa, which is a bulk modulus of 55.4 GPa. Each 1% of volume changes a by 0.34%, b by 0.29% and c by 0.30%, and the angles too.", "The r²SCAN gap changes by +85 meV when squeezed and by −84 meV when stretched, so dE/d ln V is −4.23 eV and dE/dP is 76.3 meV per GPa.", "The gap stays direct, so the least direct gap has nearly the same slope.", "The remaining notes are on the crystal's structure and ground state.", "The crystal lies 20 meV per atom above another structure of this formula, a measured one (COD 1001769) in space group P-3m1."]}, "run_times": {"this_property": ["r²SCAN relaxation in a fixed cell, 9 runs (20 atoms, 192 k-points): from 6 s (3 steps) to 20 s (6 steps) on 16 vCPUs, summing to 1.8 min.", "r²SCAN single point with band energies, 3 runs (20 atoms, 48 k-points, bands at 68 k-points): 4 to 9 s each on 16 vCPUs, summing to 17 s.", "Together these used 33 vCPU-minutes."]}}